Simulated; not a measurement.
{"formula": "La8P3NSe4", "space_group": "R-3m", "property": "optical response and colour of a metal", "method": {"name": "r²SCAN+rVV10", "program": "dft", "known_error": "In our tests on 21 metals, its reflectance near 633 nm missed the measured one by 4 percentage points in the median, but by 19 to 28 in copper, TiN and AuAl₂, and in an earlier test by 38 in VN."}, "notes": ["The spectrum is that of independent particles, without local fields or spin–orbit coupling. The free electrons' damping isn't calculated, but taken as 0.1 eV. The transitions between bands are smeared by 0.1 eV, and their lifetimes, which would smooth peaks and dips, are left out.", "A reflectance is a flat surface's at normal incidence, and the colour is that of its mirror reflection in daylight. They and ε are means over polarisations. The film is free-standing and has that mean ε, and the sunlight is AM1.5G. The sphere is far smaller than the wavelength, and a value for a range is a mean over photon energy. The dip is the lowest clear local minimum from 390 to 750 nm, and its place is only rough.", "r²SCAN+rVV10 misplaces the f levels of La, so the transitions from or to them are unreliable.", "The lowest plasmon is taken as the first energy at which ε₁ rises through zero with an ε₂ under 2, or under 5 if that zero is sharp. The strongest peak of energy loss can lie far higher."], "structure": {"cell": {"a": 8.383, "c": 21.043}, "sites": [["La", "6c", 0, 0, 0.2449], ["La", "18h", 0.1577, 0.8423, 0.5739], ["P", "9d", 0.5, 0, 0.5], ["N", "3b", 0, 0, 0.5], ["Se", "3a", 0, 0, 0], ["Se", "9e", 0.5, 0, 0]], "relaxed_in": "r²SCAN+rVV10", "starting_structure": "a calculated one from the Alexandria database"}, "values": {"unscreened_plasma_energy_of_free_electrons_eV": 3.09, "least_unscreened_plasma_energy_over_polarisations_eV": 2.68, "polarisation_of_plasmon_and_onset": "across c", "lowest_plasmon_eV": 1.59, "interband_onset_eV": null, "width_of_clear_window_above_plasmon_eV": 0.0, "reflectance_percent": {"450 nm": 27, "550 nm": 21, "633 nm": 12, "650 nm": 10}, "permittivity_at_633_nm": {"ε1": 4.1, "ε2": 0.92}, "dip_in_reflectance": {"wavelength_nm": 720, "reflectance_percent": 6}, "interband_ε2": {"0.5 eV": 26, "0.75 eV": 10, "1 eV": 7.2, "1.25 eV": 3.1, "1.5 eV": 1.8, "2 eV": 0.85, "3 eV": 4.7, "5 eV": 7.2}, "colour_CIELAB": {"L*": 52, "a*": -9, "b*": -11, "C*": 15}, "sunlight_absorbed_by_an_opaque_piece_percent": 62, "daylight_through_a_10_nm_film_percent": 76, "width_of_hyperbolic_range_eV": 0.0, "absorption_of_a_small_sphere_in_water_um2_per_um3": {"400 to 700 nm": 7.7, "700 to 1350 nm": 23}, "mean_interband_ε2_from_800_to_2500_nm": 7.4}, "ground_state": {"method": "r²SCAN+rVV10", "program": "dft", "energy_above_hull_meV_per_atom": 45, "magnetic_order": "none"}, "notes_on_the_results": {"notes": ["The free electrons' plasma energy is 3.09 eV (3.3 across c and 2.7 along c). The plasmon is given for light polarised across c, where the crystal conducts best. With the transitions between bands, the lowest plasmon lies at 1.59 eV, where that polarisation's ε₁ rises through zero and ε₂, with the free electrons' part, is 1.3. By axis, the lowest plasmons are: 1.59 eV across c and none under 8 eV (a zero at 1.57 eV is too damped) along c.", "Up to 8 eV, the mean ε₂ of the transitions between bands has a local peak of 9.0 at 4.4 eV. For light polarised across c, the ε₂ of the transitions between bands is already over 1 at 0.3 eV, the lowest energy that is looked at, so no onset is given. But it falls under 1 higher up. Counting only energies below 5 eV, it stays there longest from 1.61 eV, and that stretch ends at 2.08 eV. It is over 1 at the plasmon, so no clear window, in which it would stay under 1, opens there.", "Between 0.5 and 5 eV, a small sphere of it in water absorbs with its most prominent peak at 1.37 eV, where its cross-section for each volume is 57 μm² per μm³ and ε is −3.2 + 2.1i for the polarisation that absorbs most. The sphere's plasmon needs ε₁ near −3.5 and a small ε₂."]}, "run_times": {"this_property": ["r²SCAN+rVV10 single point with independent-particle optics (16 atoms, 162 k-points, 81-point k-mesh for the optics, 300 bands, k·p interpolation between the k-points): 61 s on 16 vCPUs (AMD EPYC)."]}}